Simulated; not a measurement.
{"formula": "RbNa2TaSe4", "space_group": "I-42m", "property": "lattice thermal conductivity", "of": {"temperature_K": 300}, "method": {"name": "harmonic phonons by finite displacements in r²SCAN+rVV10", "program": "Our DFT code for the forces and phonopy 4.13 for the interpolation, with our own scripts for the force constants and sums", "known_error": "In our tests of r²SCAN, 11 of 136 crystals with a measured structure had an imaginary mode, and in 7 crystals whose lowest mode was at 20i to 73i cm⁻¹, VASP's lay within 9 cm⁻¹ of it."}, "notes": ["Wavevectors q are in the reciprocal axes of the conventional cell.", "The values leave out spin–orbit coupling.", "The remaining notes are on the crystal's structure and ground state.", "The gap in r²SCAN+rVV10 is typically 20 to 30% too narrow, by our tests."], "caution": "Some of these results are doubtful; see the notes after them.", "values": {"conductivity_W_per_m_K": null}, "structure": {"cell": {"a": 7.515, "c": 8.763}, "sites": [["Rb", "2a", 0, 0, 0], ["Na", "4d", 0, 0.5, 0.25], ["Ta", "2b", 0, 0, 0.5], ["Se", "8i", 0.187, 0.187, 0.3462]], "relaxed_in": "r²SCAN+rVV10", "starting_structure": "a calculated one from the Alexandria database"}, "ground_state": {"method": "r²SCAN+rVV10", "program": "our DFT code", "energy_above_hull_meV_per_atom": 23, "magnetic_order": "none"}, "notes_on_the_results": {"notes": ["No conductivity was calculated, since the Boltzmann equation needs every phonon to be real.", "There are imaginary modes at 1 of the 4 wavevectors that were calculated. The lowest calculated mode is 39i cm⁻¹ at the zone-boundary point q = (0, 0, 1). It has 62% of its kinetic energy on Na and 38% on Se. Na moves furthest. So the crystal would distort at 0 K, unless zero-point motion prevents it. Heat can make such a structure stable, which harmonic phonons can't show."]}, "run_times": {"this_property": ["Our DFT code, r²SCAN+rVV10 single point (8 atoms, 128 k-points): 40 s on 4 vCPUs (Intel Xeon).", "Our DFT code, r²SCAN+rVV10 single point, 34 runs: from 5 s (8 atoms, 128 k-points) to 40 s (16 atoms, 64 k-points) on 16 vCPUs, summing to 14 min.", "Our DFT code, r²SCAN DFPT permittivity and Born charges with their ground state (8 atoms, 75 k-points, further k-points of its own for the field's response): 17 s on 16 vCPUs (Intel Xeon).", "phonopy, phonon spectrum and thermal properties from given force constants (8 atoms): 4 s on 4 vCPUs (Intel Xeon).", "phonopy, phonon density of states from given force constants (8 atoms): 2 s on 4 vCPUs (Intel Xeon).", "Together these used 3.8 vCPU-hours."]}}